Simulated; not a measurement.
{"material": "an amorphous solid of 53.5% N, 46.5% Si by atoms, at 2.68 g/cm³", "nominal_atomic_percent": {"N": 53.5, "Si": 46.5}, "how_its_cells_were_made": "Learned potentials (NEPs) cooled 6 melts of about 101 atoms (starting temperature 4300 to 5100 K) at 7.7 to 30 K/ps, at the stated density. Of several coolings of each, the amorphous one of lowest energy was annealed by the learned potential PET-MAD. The amorphous ones were 4 from NEP89 and 2 from the NEP fitted to PBEsol. VASP, in r²SCAN+rVV10 without spin, then relaxed each glass's atoms at 0 K. Springs hindered gas molecules from forming while it was hot. The density is an input. So fast a quench leaves far more dangling bonds than a real film has, and the composition may really crystallise or unmix.", "cell": "Number 5 of 6. One cell's values scatter about the glass's.", "atoms_in_the_cell": {"N": 54, "Si": 47}, "structure": {"method": "A learned potential's quench, last relaxed in r²SCAN+rVV10 by our DFT code.", "cubic_cell_side_angstrom": 10.876, "positions_angstrom": {"N": [[6.16, 7.2, 4.08], [0.72, 3.96, 0.85], [1.36, 4.33, 4.92], [0.63, 3.4, 9.15], [3.08, 0.02, 9.59], [0.47, 8.45, 8.36], [4.14, 8.54, 8.12], [5.4, 1.16, 10.48], [10.83, 1.04, 3.63], [5.33, 6.79, 1.55], [4.31, 2.08, 8.02], [8.63, 8.58, 4.54], [9.65, 5.85, 1.63], [6.46, 4.64, 2.87], [6.61, 4.95, 7.21], [9.03, 5.05, 8.71], [0.34, 5.74, 7.21], [6.21, 8.95, 6.28], [10.64, 8.41, 2.54], [6.29, 1.81, 2.27], [1.27, 5.96, 2.44], [0.55, 6.24, 10.12], [2.16, 10.42, 2.48], [2.9, 8.13, 2.21], [8.32, 10.75, 2.74], [9.32, 1.88, 8.71], [6.69, 9.27, 9.27], [3.69, 9.86, 4.78], [3.08, 2.91, 10.35], [10.37, 6.29, 4.52], [7.84, 8.08, 1.91], [9.27, 8.09, 10.34], [3.05, 5.63, 0.52], [9.21, 4.2, 6.02], [7.47, 2.92, 10.45], [4.32, 4.88, 8.8], [9.48, 2.22, 1.15], [5.28, 4.0, 0.55], [2.16, 7.93, 6.27], [8.08, 0.11, 10.42], [5.4, 9.6, 2.49], [0.63, 0.4, 8.78], [6.82, 0.84, 7.99], [0.61, 10.3, 6.09], [3.74, 5.61, 3.39], [6.71, 2.99, 5.16], [1.02, 9.19, 0.08], [1.19, 1.21, 0.51], [7.43, 5.76, 0.15], [9.04, 1.22, 6.0], [9.14, 10.03, 8.01], [8.27, 6.89, 6.36], [8.6, 2.67, 3.61], [0.6, 2.18, 6.51]], "Si": [[10.76, 4.98, 5.63], [5.38, 10.36, 5.33], [8.56, 6.99, 0.75], [5.24, 0.81, 7.26], [7.2, 7.87, 5.33], [8.95, 9.08, 2.9], [8.76, 1.72, 10.43], [1.46, 10.81, 10.26], [0.6, 7.46, 6.94], [8.29, 4.46, 10.2], [3.94, 4.42, 10.44], [0.14, 7.97, 9.99], [3.6, 9.56, 3.01], [1.39, 2.78, 10.68], [8.43, 9.45, 9.56], [6.52, 0.11, 2.97], [0.11, 2.02, 8.22], [6.19, 7.99, 2.46], [3.92, 1.55, 9.65], [5.47, 5.95, 8.06], [2.35, 9.75, 6.04], [3.82, 3.65, 7.39], [6.91, 3.04, 3.39], [5.88, 8.42, 7.99], [9.66, 7.56, 5.5], [6.09, 2.45, 0.56], [2.12, 2.89, 5.85], [6.54, 0.16, 9.6], [10.82, 5.05, 8.83], [2.15, 5.1, 3.63], [5.45, 5.57, 4.02], [3.59, 7.33, 7.03], [10.61, 6.63, 2.85], [8.5, 0.77, 7.61], [3.64, 6.6, 1.87], [1.36, 9.02, 1.82], [10.76, 0.93, 5.4], [10.87, 10.02, 7.79], [1.35, 5.53, 0.68], [3.57, 10.2, 8.07], [9.87, 4.03, 0.96], [6.18, 5.28, 1.26], [9.36, 1.39, 2.73], [1.62, 1.26, 2.48], [5.67, 4.16, 5.93], [8.47, 2.76, 5.34], [8.3, 5.31, 7.1]]}}, "density": {"method": "It's an input.", "g_per_cm3": 2.68}, "pressure": {"method": "The static pressure at that density, in r²SCAN+rVV10 by our DFT code.", "known_error": "It was within 1.5 GPa of VASP's in 19 films. It depends on the quench, and isn't a prediction of a deposited film's stress.", "caution": "Some of these results are doubtful; see the notes after them.", "gpa": -10.1, "notes_on_the_results": {"caution": ["At this density the quenched network is strongly stretched, so the values below aren't those of a film that is free of stress."]}}, "thermal_conductivity": {"method": "Calculated by the harmonic theory of Allen and Feldman, in r²SCAN+rVV10 without spin, by our plane-wave PAW DFT code. That relaxed the cell's atoms again at its volume, to 0.003 eV/Å, and found its force constants by perturbation theory, at 500 eV and the k-point (¼, ¼, ¼). They were interpolated to 4×4×4 wavevectors, with the long-ranged forces of the Born charges. A mode's diffusivity sums its couplings to the others by the heat flux, and we gave that sum's delta function a Gaussian's standard deviation of 1.7 meV, which is four spacings of the lower half of the modes. The modes have Bose–Einstein statistics, and the structure is frozen at every temperature. Anharmonicity, the long free paths of sound waves, any electrons' heat and a film's interfaces are left out.", "known_error": "It failed its check, and can read far too low. For 17 films of silicon nitride, silicon and carbon at room temperature, it gave a median 0.7 of the measured value, and 0.4 to 1.0 for eight in ten. It told them apart no better than one constant does. Hydrogenated silicon came out at a third of the measured value, and a bulk diamond-like carbon at under a tenth. Three carbon films read 0.8 to 1.5 at room temperature, and 0.4 to 0.9 at 100 K.", "cautions": ["Some of these results are doubtful; see the notes after them."], "at_300_k_w_per_m_k": 1.25, "along_x_y_and_z_at_300_k_w_per_m_k": [1.34, 1.24, 1.17], "by_temperature_w_per_m_k": {"100 K": 0.472, "150 K": 0.758, "200 K": 0.975, "250 K": 1.13, "300 K": 1.25, "400 K": 1.4, "500 K": 1.49, "600 K": 1.55}, "notes_on_the_results": {"cautions": ["In this cell, halving or doubling the Gaussian changes the value at 100 K by 19%."]}}, "dielectric_response": {"method": "Perturbation theory in r²SCAN+rVV10 by our DFT code, on a shifted 2×2×2 mesh, with the ions' part from the harmonic modes at Γ. One soft mode can dominate that part in a cell.", "known_error": "These weren't checked against measurements, and defect levels in a quenched cell's gap can inflate them. In 16 cells the electronic constant was a median 7% above that of a method in VASP, and the static one 11%.", "electronic_dielectric_constant": 4.97, "static_dielectric_constant": 9.45, "mean_born_charges_e": {"N": -2.59, "Si": 2.98}}, "run_times": ["r²SCAN+rVV10 relaxation, perturbation theory with a field and Allen–Feldman sums in our DFT code (101 atoms): 780 s on 16 vCPUs (AMD EPYC)."]}